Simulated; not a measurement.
{"property": "adsorption energy", "adsorbate": "BCl3", "adsorbate_name": "boron trichloride", "adsorbate_formula": "BCl3", "surface": "bare Re(0001)", "series": ["Adsorption of BCl3 on the close-packed faces of bare metals, changing the metal"], "definition": "The energy of the slab with one adsorbate, less those of the relaxed clean slab and the free adsorbate, so that a negative one means binding. It has no zero-point, thermal or spin–orbit term.", "method": "Plane-wave PAW DFT, with a dipole correction and Gaussian smearing of 0.2 eV, extrapolated to none. r²SCAN+rVV10 relaxed the slabs at a cutoff of 570 eV with a shifted 2×2 mesh, and their energies are single points with a Γ-centred 3×3 mesh. rev-vdW-DF2 and vdW-DF2 each relaxed the lowest structure and its references again, with no search of its own (so a looser form may be lower in it) and with the slab scaled to its own lattice, at 510 eV (570 for vdW-DF2). The free adsorbate is in a box, at Γ with 0.01 eV of smearing. The DFT code's cutoffs are the middle of a smooth edge, and its single points have its search for lower electronic states. The slab's runs have no spin.", "slab": "The slab was cut from the bulk crystal, with 4 atomic layers. The lowest 2 are held at the bulk's places. Its cell has 64 Re, and one adsorbate on one side, which is 0.95 per nm².", "search": "The learned potential PET-MAD with D3 and another learned potential proposed poses from 208 starts and 48 further moves. DFT took a few steps in 8 trials, and went on to relax 4. The search was for the whole molecule, and didn't look for its reactions, whose products may lie much lower. Starts were put in contact, so a barrier may lie between the gas and a structure here.", "known_errors": "Against 16 measured energies of NH₃ and small organic molecules on Cu, Ag, Au and Pt, r²SCAN+rVV10 failed our check. It missed them by 0.22 eV on average (31% of their mean), always binding too strongly, and changes between like cases by 0.22 eV (42%). The other methods' errors in the energies were 11% in rev-vdW-DF2, 34% in vdW-DF2 and 55% in RPBE (4 cases). None of those adsorbates had B or Cl. Against the RPA on its own structures, on Cu, Ru, Mo and TiN, r²SCAN+rVV10 bound molecules more strongly by 0.42 eV on average (44%, in 38 cases), and atoms and radicals by 0.45 eV (12%, in 17). rev-vdW-DF2 did so by 21% and 13%. In 70 random cases, two searches that were at least as thorough as this one differed by over 0.05 eV in five (by up to 1.2 eV, or about 50%), and in a sixth only one of them found a minimum with the molecule whole. So a lower structure is missed in a few per cent or more. In 25 cases, 1.3 to 2 times the area moved the energy by 0.02 eV on average (1%), and 0.19 at most. On ten metallic faces two more held layers moved CO's and O's energies by 0.06 eV on average (2%), and by 0.13 at most.", "adsorption_energy_eV": {"r²SCAN+rVV10": -2.05, "rev-vdW-DF2": -1.77, "vdW-DF2": -0.67}, "agreement": "The 3 functionals agree on the sign. They span 1.38 eV, or 67% of r²SCAN+rVV10's value.", "lower_product_from_another_start": {"about": "So in r²SCAN+rVV10 the whole adsorbate is at best metastable. The barrier to this wasn't calculated and may be high, and other products may lie lower.", "binding": "It is split into BCl2 (bonded to the surface's Re) and Cl (bonded to the surface's Re). Within the adsorbate 1 B–Cl bond opened.", "energy_from_the_same_zero_eV": {"r²SCAN+rVV10": -2.66, "rev-vdW-DF2": -2.31, "vdW-DF2": -1.08}}, "log10_of_the_desorption_rate_per_s": {"about": "Only an estimate, which takes the binding energy for the barrier. Its prefactor of 1e16 per second is assumed, and could be off by two or three powers of ten. Each 0.1 eV of error in the energy is about another, and r²SCAN+rVV10 mostly binds too strongly, so the true rate is probably higher, and may lie outside the range. A reaction may come first.", "150 °C": {"r²SCAN+rVV10": -8, "range_over_the_functionals": [-8, 8]}, "300 °C": {"r²SCAN+rVV10": -2, "range_over_the_functionals": [-2, 10]}}, "in_r²SCAN+rVV10": {"geometry": {"about": "A bond here is a distance within 0.4 Å of the sum of two covalent radii, or 0.3 Å with H.", "binding": "3 of its Cl are each bonded to 1 Re of the surface; its B is bonded to 3 Re of the surface.", "bonds_to_the_surface": {"adsorbate Cl (which had bonds to 1 B) to surface Re": {"ang": [2.54, 2.54, 2.54], "bond_index_ICOBI": [0.24, 0.23, 0.23]}, "adsorbate B (which had bonds to 3 Cl) to surface Re": {"ang": [2.47, 2.47, 2.47], "bond_index_ICOBI": [0.3, 0.3, 0.3]}}, "height_of_its_lowest_B_over_the_outermost_Re_ang": 1.91, "its_most_changed_bonds_free_and_adsorbed_ang": {"B–Cl": [[1.739, 1.89], [1.739, 1.889], [1.739, 1.889]]}, "angles_free_and_adsorbed_deg": {"at its bonded B": [[120.0, 120.0, 120.0], [107.1, 107.1, 107.1]]}, "largest_move_in_the_slab_but_for_H_ang": {"Re": 0.09}, "shortest_distance_to_its_periodic_images_ang": 7.97}, "parts_of_the_energy_eV": {"straining_the_slab": 0.19, "straining_the_adsorbate": 2.12, "joining_the_two_in_those_shapes": -4.36}, "rVV10's_term_within_the_whole_eV": -0.58, "bader_charges_e": {"net_on_the_adsorbate's_atoms": -0.75, "at_its_closest_bonds_before_and_after": {"adsorbate Cl (which had bonds to 1 B)": [-0.71, -0.64], "adsorbate B (which had bonds to 3 Cl)": [2.12, 1.19], "surface Re": [-0.08, 0.12]}}, "dipole_of_the_free_adsorbate_debye": 0.0, "work_function_clean_and_covered_eV": [5.11, 4.78], "d_band_centre_of_the_clean_site_from_the_fermi_level_eV": {"Re": -0.39}, "vibrations": {"about": "Harmonic and unscaled. The slab is fixed but for atoms bonded to the adsorbate (unless 6.5 or more times as heavy as their partner), so some modes are partly the slab's. The zero-point change is with all of it fixed. The adsorbed list has only modes with over 12% of their kinetic energy on the adsorbate. Modes against the surface are rough, and those under 100 cm⁻¹ aren't listed.", "free_per_cm": [956, 953, 471, 455, 254, 254], "adsorbed_per_cm": [576, 574, 450, 329, 222, 216, 216, 208, 208, 129, 124, 124], "change_of_zero_point_energy_on_adsorption_eV": -0.01}, "structure": {"about": "In Å, from the slab's nearest atom, with z along the outward normal.", "cell_ang": [[11.006, 0.0, 0.0], [-5.503, 9.532, 0.0], [0.0, 0.0, 28.0]], "adsorbate": ["B 1.42 0.82 1.84", "Cl -0.10 -0.05 2.54", "Cl 1.42 2.58 2.54", "Cl 2.94 -0.05 2.55"], "nearest_atoms_of_the_slab": ["Re 0.00 0.00 0.00", "Re 1.43 2.47 0.00", "Re 2.85 0.00 0.01", "Re -2.72 0.03 -0.08", "Re -1.33 -2.37 -0.08", "Re 0.04 4.81 -0.08", "Re 2.82 4.81 -0.08", "Re 4.18 -2.37 -0.08", "Re 5.57 0.03 -0.08", "Re -1.35 2.43 -0.09", "Re 1.43 -2.38 -0.09", "Re 4.20 2.43 -0.09"]}}, "as_the_other_functionals_relaxed_it": {"rev-vdW-DF2": {"lattice_longer_by_percent": 0.5, "bond_from_its_Cl_to_Re_ang": 2.55}, "vdW-DF2": {"lattice_longer_by_percent": 3.0, "bond_from_its_Cl_to_Re_ang": 2.69}}, "orbital_levels_from_the_vacuum_eV": {"about": "An empty level within 1.2 eV of the vacuum is left out.", "r²SCAN+rVV10": {"free_adsorbate": {"highest_filled": -8.0, "lowest_empty": -2.4}}}, "runs_below": "They are those on the slab with its adsorbate, and any that ran out of memory. The references' had like inputs, and are left out with their warnings. The first steps were stopped after six on purpose, which the DFT code can call a failure.", "run_times": ["relaxations with a learned potential, and not DFT (68 atoms): 16 s on one shared H100.", "search for poses with the learned potential PET-MAD-S 1.6.0 and D3 (68 atoms): 560 s on 16 vCPUs (Intel Xeon).", "r²SCAN+rVV10 first steps from several poses in the DFT code, 3 runs (68 atoms): 267 to 1,505 s each on 8 vCPUs (Intel Xeon).", "r²SCAN+rVV10 relaxation (68 atoms): 485 s on 8 vCPUs (Intel Xeon).", "r²SCAN+rVV10 forces at displaced structures, for vibrations, in the DFT code (68 atoms): 4,663 s on 8 vCPUs (Intel Xeon).", "run in the DFT code that needed more memory: 833 s on 8 vCPUs (Intel Xeon).", "r²SCAN+rVV10 single point (68 atoms): 371 s on 16 vCPUs (AMD EPYC).", "r²SCAN+rVV10 single point, 2 runs (68 atoms): 558 to 665 s each on 8 vCPUs (Intel Xeon).", "rev-vdW-DF2 relaxation, 2 runs (68 atoms): 111 to 139 s each on 8 vCPUs (AMD EPYC, Intel Xeon).", "rev-vdW-DF2 single point, 2 runs (68 atoms): 79 to 138 s each on 8 vCPUs (AMD EPYC, Intel Xeon).", "vdW-DF2 relaxation, 2 runs (68 atoms): 154 to 269 s each on 8 vCPUs (AMD EPYC, Intel Xeon).", "vdW-DF2 single point, 2 runs (68 atoms): 110 to 207 s each on 8 vCPUs (AMD EPYC, Intel Xeon)."]}